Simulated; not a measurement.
{"formula": "Cu7Ag", "space_group": "Cmmm", "property": "relaxed structure and formation energy", "method": {"name": "r²SCAN", "program": "dft", "known_error": "On alloys and other crystals with few anions or none in our tests, it missed measured formation enthalpies by 0.05 eV per atom and volumes by 1.5% on average. Its competing phases and elements may have used any of our builds. Put on one zero, their energies agreed within 0.13 meV per atom in nine of ten, but about one magnetic run in fifty ended in another state."}, "notes": ["A learned potential took the relaxation's first steps, and DFT finished it. No distortion of lower symmetry was looked for, except any that an order of spins or orbitals brings, so the crystal may be unstable against one.", "The hull is built from a list of measured and predicted phases of these elements, in the same method. Most of those were relaxed by a learned potential and then loosely by DFT, which in a few left the potential's cell as it was.", "In our tests the cohesive energies of 22 transition metals missed by 0.4 eV per atom on average, and a compound carries its elements' errors in proportion.", "The states at the Fermi level are averaged over about 0.1 eV.", "A label such as Cu1 counts that element's sites, in the structure's order.", "The formation energy is relative to fcc Cu and fcc Ag."], "structure": {"cell": {"a": 7.143, "b": 10.441, "c": 2.622}, "sites": [["Cu", "2a", 0, 0, 0], ["Cu", "4i", 0, 0.2505, 0], ["Cu", "8q", 0.2366, 0.1296, 0.5], ["Ag", "2b", 0.5, 0, 0]], "relaxed_in": "r²SCAN", "before_relaxation": {"source": "a calculated one from the Open Quantum Materials Database", "space_group": "Cmmm", "cell": {"a": 7.269, "b": 10.485, "c": 2.635}, "sites": [["Cu", "2a", 0, 0, 0], ["Cu", "4i", 0, 0.2497, 0], ["Cu", "8q", 0.2375, 0.129, 0.5], ["Ag", "2b", 0.5, 0, 0]]}}, "values": {"formation_energy_eV_per_atom": 0.06, "energy_above_hull_meV_per_atom": 60, "cohesive_energy_eV_per_atom": 3.71, "band_gap_eV": 0.0, "states_at_fermi_level_per_eV_per_atom": 0.27, "unenhanced_sommerfeld_coefficient_mJ_per_K2_per_mol_of_atoms": 0.65, "density_g_per_cm3": 9.39, "volume_Å3_per_atom": 12.22, "magnetic_order": "none", "dimensions_of_bonding": 3, "is_polar": false, "nearest_neighbours_Å": {"Cu–Cu": 2.48, "Cu–Ag": 2.6}, "neighbours": {"Cu1": "12 Cu (8 at 2.53 and 4 at 2.62 Å) [cuboctahedron]", "Cu2": "11 Cu (4 at 2.48, 4 at 2.61 and 3 at 2.62 Å) and 1 Ag at 2.60 Å [cuboctahedron]", "Cu3": "10 Cu at 2.48 to 2.71 Å and 2 Ag at 2.66 Å [cuboctahedron]", "Ag": "10 Cu (2 at 2.60 and 8 at 2.66 Å) and 2 Ag at 2.62 Å [cuboctahedron]"}, "lowest_mixture_of_other_formulas": [{"formula": "Cu", "share_of_atoms": 0.875}, {"formula": "Ag", "share_of_atoms": 0.125}], "energy_above_that_mixture_meV_per_atom": 60}, "notes_on_the_results": {"notes": ["Another structure of this formula, one from OQMD in space group Pmmm, lies 9 meV per atom below the crystal. That structure has a formation energy of 0.051 eV per atom and 12.2 Å³ per atom, and is listed with 8 atoms in its primitive cell. On its own mesh of k-points, that structure's gap is zero in r²SCAN.", "No lower state came from starting with parallel spins."]}, "run_times": {"relaxation_and_ground_state": ["The learned potential PET-MAD, first guess at the structure, which DFT may not use (8 atoms): 13 s on 4 vCPUs (AMD EPYC).", "r²SCAN single point, 5 runs (8 atoms): from 9 s (336 k-points, light settings) to 20 s (960 k-points) on 4 vCPUs (AMD EPYC), summing to 71 s.", "r²SCAN relaxation, 2 runs (8 atoms): 10 s (420 k-points, 7 steps) and 14 s (960 k-points, 5 steps) on 16 vCPUs (AMD EPYC).", "r²SCAN single point with band energies (8 atoms, 432 k-points, bands at 372 k-points): 11 s on 16 vCPUs (AMD EPYC).", "Together these used 15 vCPU-minutes."]}}